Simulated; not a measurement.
{"material": "amorphous Ta₀.₉In₀.₁O₂.₄ on GaN", "family": "amorphous insulators on GaN and silicon carbide", "design": {"channel": "GaN", "host": "Ta", "guest": "In", "share": 0.1, "nitrogen": 0}, "what": "one cell of amorphous Ta₀.₉In₀.₁O₂.₄", "formula": "In3Ta27O72", "method": "Quenched from the melt with the learned potential PET-MAD, which also gave the vibrations, and relaxed with its cell in r²SCAN (our DFT code). The gap with vibrations is from one snapshot, so its difference from the gap at rest is noisy. A gap is at Γ. It passes over one filled level for every 20 anions, and up to as many empty ones that are spread over fewer than ten atoms. The optical permittivity is from r²SCAN in VASP.", "check_against_measurements": {"summary": "Barriers for holes were compared with 18 photoemission values from three groups, mostly of simple oxides on GaN. A change of insulator within one group's values was 0.63 eV off, against 1.03 eV for predicting no change, but among the metal oxides alone it was hardly better than predicting no change. Barriers for electrons failed the same check (1.6 eV off, no better than no change), and oxynitrides, the interface's own dipole and the other properties are unchecked.", "properties": {"barrier for holes": {"bar": "missed, with an error in a change of 0.63 eV, where 0.5 was allowed and predicting no change gives 1.03", "least_change_taken_as_resolved": "0.65 eV"}}, "failed": {"barrier for electrons": "an error in a change of 1.63 eV, against a bar of 0.50 and 1.60 for predicting no change"}}, "known_limit": "Against 12 measured cases on GaN and SiC, ten of this method's conduction edges were within about 0.8 eV, as often high as low. MgO's was about 3 eV too low, and that of an oxide of Al and Ti 1.5 eV too high. So a change in the barrier for electrons between insulators was no better than predicting none.", "caveats": ["By our own rule, a cell is partly crystallised if its cations' strongest Bragg peak is over half a perfect crystal's. Glassy ones have 0.15 to 0.4 of it, and some lie between.", "The hybrid's gaps of these glasses can miss those of real films by about 2 eV either way. Silica's is 9.9 eV against a measured 8.9 (Afanas'ev and Stesmans, 2000), and MgO's barriers on GaN are 2.3 eV for holes and 0.1 for electrons, against a measured 1.2 and 2.8 (Supardan and colleagues, 2019)."], "quench_ps": 14.4, "partly_crystallised": false, "density_g_cm3": 6.88, "optical_permittivity_zz": 3.974, "gap_ev": {"r2scan": 3.933, "hse06": 5.0, "dielectric_dependent_pbe0": 5.779, "dielectric_dependent_pbe0_with_vibrations": 5.436}, "cations": {"In": {"anions_around": 4.667, "median_bond_angstrom": 2.072}, "Ta": {"anions_around": 5.481, "median_bond_angstrom": 1.952}}, "largest_force_left_ev_angstrom": 0.046, "structure_from_learned_potential": {"lattice_angstrom": [[11.586, 0.0, 0.0], [0.0, 11.586, 0.0], [0.0, 0.0, 11.586]], "sites_fractional": [["In", 0.063, 0.1644, 0.4209], ["Ta", 0.5389, 0.3567, 0.5176], ["O", 0.0293, 0.5963, 0.2319], ["O", 0.8827, 0.7681, 0.6469], ["Ta", 0.0072, 0.641, 0.9635], ["O", 0.1702, 0.0835, 0.7835], ["O", 0.2776, 0.3028, 0.6449], ["Ta", 0.8643, 0.873, 0.0605], ["O", 0.4769, 0.7857, 0.1503], ["O", 0.868, 0.9356, 0.4765], ["In", 0.8154, 0.6059, 0.6318], ["O", 0.0979, 0.3249, 0.5197], ["O", 0.6274, 0.4905, 0.4253], ["O", 0.4557, 0.4665, 0.2213], ["Ta", 0.2347, 0.4344, 0.5406], ["Ta", 0.7361, 0.5767, 0.9813], ["O", 0.9847, 0.9469, 0.6931], ["O", 0.6916, 0.2582, 0.5454], ["O", 0.3519, 0.0092, 0.4719], ["O", 0.8327, 0.3108, 0.7323], ["Ta", 0.4077, 0.647, 0.1844], ["O", 0.682, 0.4131, 0.952], ["O", 0.7816, 0.0465, 0.6816], ["O", 0.6714, 0.8286, 0.7367], ["O", 0.1186, 0.542, 0.0222], ["O", 0.3962, 0.4388, 0.4974], ["O", 0.2877, 0.6522, 0.291], ["O", 0.7408, 0.5334, 0.789], ["Ta", 0.8442, 0.8078, 0.3793], ["O", 0.6387, 0.6443, 0.6006], ["Ta", 0.6043, 0.4584, 0.2577], ["Ta", 0.623, 0.167, 0.271], ["O", 0.0801, 0.2993, 0.7559], ["Ta", 0.4487, 0.0571, 0.5888], ["Ta", 0.1175, 0.66, 0.3346], ["O", 0.9549, 0.0117, 0.0861], ["O", 0.68, 0.8209, 0.3708], ["O", 0.2153, 0.5422, 0.6523], ["O", 0.0653, 0.6764, 0.8191], ["Ta", 0.236, 0.2303, 0.7814], ["Ta", 0.6693, 0.2492, 0.0186], ["O", 0.3709, 0.1075, 0.7257], ["O", 0.4992, 0.2906, 0.0247], ["O", 0.4639, 0.219, 0.5429], ["Ta", 0.3346, 0.0687, 0.3121], ["O", 0.5074, 0.0714, 0.3203], ["O", 0.2853, 0.3616, 0.8897], ["O", 0.1119, 0.2136, 0.0511], ["O", 0.3741, 0.165, 0.1788], ["O", 0.7929, 0.6551, 0.4402], ["Ta", 0.3461, 0.2552, 0.0526], ["O", 0.8974, 0.5241, 0.9423], ["Ta", 0.2709, 0.4979, 0.9813], ["Ta", 0.8248, 0.8987, 0.7367], ["O", 0.7107, 0.9023, 0.0654], ["O", 0.9339, 0.4765, 0.6097], ["Ta", 0.5294, 0.7673, 0.6605], ["O", 0.3179, 0.1553, 0.9251], ["O", 0.4659, 0.9151, 0.6712], ["Ta", 0.0321, 0.8758, 0.5585], ["O", 0.2719, 0.7308, 0.0859], ["O", 0.1526, 0.7733, 0.6012], ["O", 0.7469, 0.1167, 0.3576], ["O", 0.9186, 0.193, 0.5402], ["O", 0.2757, 0.9556, 0.2202], ["O", 0.5535, 0.6355, 0.2879], ["O", 0.0388, 0.7939, 0.0397], ["Ta", 0.6959, 0.3727, 0.7837], ["O", 0.6553, 0.2241, 0.8578], ["Ta", 0.9727, 0.3247, 0.6378], ["O", 0.6935, 0.5403, 0.1363], ["O", 0.6363, 0.117, 0.1143], ["O", 0.2747, 0.3875, 0.1107], ["O", 0.5624, 0.3032, 0.3528], ["O", 0.1615, 0.5269, 0.4289], ["O", 0.6732, 0.3207, 0.1815], ["O", 0.9981, 0.7476, 0.435], ["O", 0.8618, 0.8968, 0.8908], ["O", 0.9786, 0.1907, 0.2657], ["O", 0.8367, 0.2339, 0.0353], ["Ta", 0.9749, 0.1719, 0.1079], ["Ta", 0.1816, 0.8518, 0.1183], ["In", 0.5565, 0.8396, 0.004], ["O", 0.2272, 0.1756, 0.3547], ["O", 0.4994, 0.765, 0.4982], ["O", 0.2089, 0.9646, 0.997], ["O", 0.8469, 0.7052, 0.0224], ["O", 0.3974, 0.6927, 0.7083], ["O", 0.0959, 0.996, 0.4794], ["O", 0.2712, 0.6064, 0.8626], ["Ta", 0.2965, 0.9883, 0.8638], ["Ta", 0.2248, 0.6974, 0.7351], ["O", 0.407, 0.5658, 0.0398], ["O", 0.1204, 0.8132, 0.263], ["Ta", 0.7557, 0.1147, 0.5313], ["O", 0.4415, 0.9375, 0.9163], ["Ta", 0.6215, 0.678, 0.4301], ["O", 0.8762, 0.8344, 0.2262], ["O", 0.2482, 0.848, 0.7942], ["O", 0.5771, 0.398, 0.6754], ["O", 0.6082, 0.0421, 0.5407], ["O", 0.626, 0.684, 0.9423]]}, "structure_after_r2scan": {"lattice_angstrom": [[11.161, 0.337, -0.105], [0.337, 11.737, -0.006], [-0.105, -0.006, 11.77]], "sites_fractional": [["In", 0.0639, 0.1637, 0.4171], ["Ta", 0.5348, 0.3596, 0.5157], ["O", 0.0302, 0.6161, 0.1878], ["O", 0.8866, 0.7664, 0.6581], ["Ta", 0.0154, 0.6342, 0.0013], ["O", 0.2152, 0.067, 0.7413], ["O", 0.2797, 0.3315, 0.6473], ["Ta", 0.8577, 0.8723, 0.0638], ["O", 0.4917, 0.7798, 0.1466], ["O", 0.8577, 0.9338, 0.4838], ["In", 0.8218, 0.6072, 0.653], ["O", 0.0956, 0.325, 0.5122], ["O", 0.6255, 0.4954, 0.4357], ["O", 0.4547, 0.4774, 0.2186], ["Ta", 0.2214, 0.4454, 0.5323], ["Ta", 0.7389, 0.5673, 0.9905], ["O", 0.9849, 0.9472, 0.6879], ["O", 0.6877, 0.2507, 0.5448], ["O", 0.3547, 0.0197, 0.4651], ["O", 0.8331, 0.3056, 0.7267], ["Ta", 0.4096, 0.6532, 0.1787], ["O", 0.6715, 0.4152, 0.9564], ["O", 0.7772, 0.0483, 0.6861], ["O", 0.6647, 0.84, 0.7433], ["O", 0.1605, 0.5461, 0.0238], ["O", 0.3859, 0.4505, 0.4892], ["O", 0.2808, 0.6546, 0.2837], ["O", 0.7549, 0.5246, 0.8026], ["Ta", 0.8297, 0.8101, 0.3835], ["O", 0.6411, 0.6545, 0.6133], ["Ta", 0.6067, 0.4646, 0.2654], ["Ta", 0.638, 0.1769, 0.272], ["O", 0.0899, 0.2713, 0.7476], ["Ta", 0.4575, 0.068, 0.5797], ["Ta", 0.1103, 0.6631, 0.3134], ["O", 0.9555, 0.0061, 0.1001], ["O", 0.6597, 0.8238, 0.3877], ["O", 0.1929, 0.5584, 0.6348], ["O", 0.0659, 0.6603, 0.8473], ["Ta", 0.2688, 0.2232, 0.7641], ["Ta", 0.6514, 0.2534, 0.0207], ["O", 0.4198, 0.1565, 0.712], ["O", 0.487, 0.2655, 0.0215], ["O", 0.456, 0.2271, 0.5137], ["Ta", 0.3396, 0.0701, 0.3072], ["O", 0.5144, 0.0919, 0.3167], ["O", 0.2932, 0.3367, 0.8882], ["O", 0.1294, 0.2071, 0.0588], ["O", 0.3667, 0.1387, 0.1592], ["O", 0.792, 0.6592, 0.4445], ["Ta", 0.3041, 0.2303, 0.0455], ["O", 0.9106, 0.5157, 0.9796], ["Ta", 0.3029, 0.4818, 0.9723], ["Ta", 0.8246, 0.8998, 0.7431], ["O", 0.6987, 0.9105, 0.0513], ["O", 0.9427, 0.4732, 0.6246], ["Ta", 0.5167, 0.7791, 0.6694], ["O", 0.3183, 0.133, 0.9123], ["O", 0.4463, 0.9289, 0.6649], ["Ta", 0.0351, 0.8765, 0.5555], ["O", 0.2764, 0.75, 0.0879], ["O", 0.1591, 0.7773, 0.6142], ["O", 0.7622, 0.1178, 0.3634], ["O", 0.9256, 0.1864, 0.5419], ["O", 0.2724, 0.9525, 0.2291], ["O", 0.5473, 0.6385, 0.2986], ["O", 0.0348, 0.7979, 0.0416], ["Ta", 0.6954, 0.372, 0.7882], ["O", 0.6617, 0.2297, 0.8601], ["Ta", 0.9776, 0.3173, 0.6383], ["O", 0.6949, 0.5425, 0.1437], ["O", 0.6615, 0.1222, 0.1227], ["O", 0.2892, 0.378, 0.1023], ["O", 0.5752, 0.3171, 0.3534], ["O", 0.1401, 0.5299, 0.4089], ["O", 0.6697, 0.3265, 0.1786], ["O", 0.9991, 0.7505, 0.4296], ["O", 0.8646, 0.9017, 0.8949], ["O", 0.9742, 0.194, 0.2614], ["O", 0.8468, 0.2344, 0.0369], ["Ta", 0.978, 0.165, 0.109], ["Ta", 0.1731, 0.867, 0.1225], ["In", 0.5543, 0.8285, 0.9942], ["O", 0.2253, 0.1815, 0.3408], ["O", 0.4791, 0.7591, 0.5116], ["O", 0.1876, 0.9781, 0.0012], ["O", 0.841, 0.7081, 0.0271], ["O", 0.3909, 0.7091, 0.73], ["O", 0.0948, 0.9934, 0.4752], ["O", 0.2857, 0.5623, 0.8357], ["Ta", 0.2753, 0.9711, 0.8661], ["Ta", 0.2085, 0.6861, 0.7511], ["O", 0.42, 0.5738, 0.0349], ["O", 0.1063, 0.8196, 0.2592], ["Ta", 0.766, 0.1103, 0.535], ["O", 0.4313, 0.9173, 0.8985], ["Ta", 0.6133, 0.678, 0.4438], ["O", 0.8517, 0.8363, 0.2301], ["O", 0.2147, 0.8293, 0.8263], ["O", 0.5758, 0.3984, 0.6739], ["O", 0.6132, 0.0371, 0.5314], ["O", 0.6249, 0.6744, 0.937]]}, "run_times": ["r²SCAN and HSE06 on the channel's crystal in our DFT code (4 atoms): 11 s on 16 vCPUs (Intel Xeon).", "melt, quench and vibrations of the glass with PET-MAD, 6 runs (102 atoms): 977 to 1,163 s each on 4 vCPUs (Intel Xeon).", "r²SCAN relaxation of the glass in our DFT code, 6 runs (102 atoms): 359 to 1,834 s each on 16 vCPUs (Intel Xeon).", "levels of the glass in our DFT code, once with HSE06 and twice with dielectric-dependent PBE0, 6 runs (102 atoms): 379 to 1,268 s each on 16 vCPUs (Intel Xeon).", "melt and quench of the insulator on the channel with PET-MAD, 10 runs (279 atoms): 822 to 1,448 s each on 16 vCPUs (AMD EPYC, Intel Xeon).", "r²SCAN relaxation of the stack in our DFT code, 10 runs (369 atoms): 423 to 1,060 s each on 16 vCPUs (Intel Xeon)."]}